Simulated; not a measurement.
{"title": "A matched pair for the selective deposition of Mo: MoCl₅, with BuPO₃H₂ as the inhibitor, on H-terminated Si and on SiO₂", "precursor": "MoCl₅ [molybdenum pentachloride]", "inhibitor": "BuPO₃H₂ [butylphosphonic acid]", "co-reactant": "H₂ [hydrogen]", "series": ["Selective deposition: MoCl₅ [molybdenum pentachloride], after BuPO₃H₂ [butylphosphonic acid], on two surfaces. The first is each member in turn, and the second is amorphous SiO₂ with 4.1 OH per nm²", "Selective deposition: MoCl₅ [molybdenum pentachloride], after each inhibitor, on two surfaces. The first is Si(100)-(2×1), with one H on each dimer atom, and the second is amorphous SiO₂ with 4.1 OH per nm²"], "method": "Plane-wave PAW DFT, on periodic slabs. Learned potentials quenched any glass and proposed the poses and paths, and r²SCAN+rVV10 refined the lowest, so it gives the structures, bond lengths and charges. The other functionals' energies are single points on those structures, with hybrids only where the slab has a gap. A lower pose or path may exist, and only a few sorts of first reaction were searched. On a layer those were up to three sorts at what is left of the surface, and one attack on the inhibitor.", "known_errors": "Such calculations failed our test of whether they predict a measured selectivity. A kinetic rule, which we fixed beforehand, turned their energies into a call of growth on one surface, on the other, or with no selectivity. It was right for 22 of 50 published cases (44%), where always saying “no selectivity” is right for 25. Of the 25 selective cases it got 6 and had 3 backwards, and it called 9 of the other 25 selective. Where all the functionals agreed it was right for 19 of 38. On 24 further cases it got 11, as does that same guess. This tests the slabs, the energies and that rule together, and says nothing of any one energy's accuracy. The simpler comparisons of rates that are given here weren't tested themselves, and neither they nor the methods' agreement should be read as a forecast of whether or where a film grows. Each surface is one small, ideal patch, which is taken to stay as it is. A rate is that of the most reactive site that was found, however scarce, so a face with few such sites can seem as reactive as one with many. Steps, grain boundaries, dirt, later reactions, the precursor's decomposition in the gas and the growth of nuclei are left out, so a ratio of first steps' rates isn't a film's selectivity. This method's transition states missed our check against measurements: r²SCAN+rVV10 put 18 of 19, mostly of small molecules on silicon and metals, lower against the gas than experiments do, and was off by 0.38 eV on average (76% of their mean size, or 3.7 decades in a rate at 250 °C), and rev-vdW-DF2 by 0.30 eV (59%). A second check judged r²SCAN+rVV10's mean errors by pass marks that we fixed beforehand. Its measurements are mostly of small molecules, and its desorptions mostly of weakly bound ones, near 200 K. The 55 free-energy barriers to desorption from metals were 22% off, mostly too high, which passes, but is no better than guessing one value for all (rev-vdW-DF2 was 30% off, mostly too low, and misses). Without Au and Ag r²SCAN+rVV10's error is 32%, which would miss. The 31 on bare oxides and graphite were 18% off, which passes (rev-vdW-DF2 was 29% off, and misses). The 20 prefactors of desorption were 1.5 decades off, mostly too high, which only just passes, but is no better than guessing one value for all. The 16 free-energy barriers to a first reaction on metals were 26% off, mostly too low, which misses (rev-vdW-DF2 was 26% off, mostly too low, and misses). The 14 free-energy barriers to a layer's decomposition on metals were 51% off, mostly too high, which misses, and is no better than guessing one value for all (rev-vdW-DF2 was 50% off, and misses). The worst was four times too high, in a perfect layer that left its fragments no free site, and 3 more layers gave no value. The 10 chances that a precursor reacts at a collision were 4.2 decades off, too high in 8, which misses, and is no better than guessing one value for all (rev-vdW-DF2 was 4.0 decades off, too high in 8, and misses). About half of those references are our estimates from the dose that saturates a face, whereas the calculation is for its best site. The 12 chances that H₂ or CH₄ reacts at a collision with a metal were 1.6 decades off, too high in 12, which passes (rev-vdW-DF2 was 1.0 decades off, too high in 10, and passes). The 43 full layers' densities were 27% off, which misses. On metals the outcome was right for 42 of 43 molecules that react on heating, and 18 of 27 that leave whole, which misses. Another 5 of its slowest cases hadn't ended. No rate was checked for a precursor of Mo, Ru or Hf, on a native oxide, or for any precursor on a layer. Our H-terminated Si(100) is taken to keep all its H, but a dimer's loss of H₂ costs only 2.2 eV on average in r²SCAN+rVV10. So a hot face has some bare dimers, whose reactions are left out, and can outweigh those that are given. The SiO₂ slab isn't in its lowest form. The values here count from the slab as it was prepared, unless they say otherwise.", "definitions": "Energies are electronic ones, in eV, with no zero-point term. A binding energy, a top and a reaction energy count from the surface and the molecule apart, and are negative where they lie lower. A reaction's top is its highest saddle, or what stands in for one, and its products may lie higher still. Its barrier is that top above the whole molecule's bound state, as it's given. No barrier was searched between that state and the gas or a path's start, so the desorption barrier is taken as the binding's size. A reaction's values are those of the site where its path was followed, and its product may lie lower at another. A table of the fastest reaction's rates takes each method's own fastest at each temperature. But on a layer each reaction's way in from the gas was followed too, and gives the top where it's the harder step. A layer's loss counts from the intact layer, with any co-reactant apart. It's that of one of the better-held molecules, so a weaker one may go sooner, and the last ones later. A method that has no value for it is given r²SCAN+rVV10's in the fates. Those and the uptakes are a freshly dosed layer's, before any co-reactant. A star marks what is bound to the surface, and ·H a molecule or ligand that has taken up a hydrogen.", "rates": {"about": "Rates are by transition-state theory, from each named method's energies on r²SCAN+rVV10's structures, with a value for each temperature. The spread is the range of the methods' logarithms. rev-vdW-DF2 and optB88-vdW are close kin, so their agreement shows little. Gases are ideal, with their translation, rigid rotation, symmetry number and spin. Calculated vibrations are r²SCAN+rVV10's harmonic ones, of the whole molecule and of the surface's light atoms that it engages. A small imaginary one counts as real, and any under 50 cm⁻¹ is raised to that. Vibrations from the clean face are r²SCAN+rVV10's harmonic ones for the same sort of state without the inhibitor, so they leave out any entropy that crowding takes. Estimated vibrations come from a rule of ours, which turns a gas's rigid motions into soft vibrations and is fitted to calculated ones, so their prefactors are only typical ones. On 919 calculated states, most of them outside that fit, it misses the free energy's thermal part by 12% on average (about 13-fold in a rate at 280 °C), and by far more with bulky ligands, so it's shifted to match a like calculated state where there is one. Every site is taken to cover 0.2 nm², to match the calculated one, to ignore its neighbours and to trap each molecule that strikes it while it's empty. Desorption follows from that by detailed balance. “At once” marks a constant over kT/h, about 10¹³ s⁻¹, where this theory fails and no spread is given. A reaction's rate is how fast an unreacted site is converted for good, if that were its only reaction. A product can fall back until its by-product leaves, or until a further step uses it up, which is assumed to take a second. Only the time that a site spends unreacted is counted, so a rate can exceed that step's. A layer's group that leaves as a molecule counts as lost only once it's in the gas. The rate includes the wait for a molecule, so it can't exceed the collisions, and methods that all reach that limit may still differ on the barrier. Tunnelling, other conformers and a weakly bound molecule's free gliding are left out, so the spread isn't the whole error. These are single steps on an ideal face, and not rates of growth.", "celsius": [250, 400, 550], "pressures_Pa": {"precursor": 10, "inhibitor": 100, "co-reactant": 100}}, "surfaces": {"H-terminated Si": {"is": "Si(100)-(2×1), with one H on each dimer atom", "note": "This is the flat monohydride, whereas a wafer that was last cleaned in HF is rougher and richer in H.", "slab's_band_edges_from_the_vacuum_eV": {"r²SCAN+rVV10": {"highest_filled": -5.24, "lowest_empty": -3.56}, "HSE06-D3(BJ)": {"highest_filled": -5.49, "lowest_empty": -3.37}}}, "SiO₂": {"is": "amorphous SiO₂ with 4.1 OH per nm²", "note": "This is one patch of 1.5 nm² of one glass, whose sites differ from each other and from other patches'. It has strained small rings, and hollows about 5 Å deep.", "slab's_band_edges_from_the_vacuum_eV": {"r²SCAN+rVV10": {"highest_filled": -8.15, "lowest_empty": -1.93}, "HSE06-D3(BJ)": {"highest_filled": -9.09, "lowest_empty": -1.75}}}}, "precursor_on_the_clean_surfaces": {"H-terminated Si": {"cell": "1.18 nm², 80 atoms before the gas, 2×2 k-points and 510 eV", "doubts": ["Some of these results are doubtful; see the notes after them."], "whole_molecule": {"held_by": "1 bond between its Mo and the face's H", "shortest_distances_Å": {"its Mo to the face's H": 1.95}, "its_most_stretched_bond": "Mo–Cl, by 4%", "binding_energy_eV": {"r²SCAN+rVV10": -0.74, "rev-vdW-DF2": -0.72, "optB88-vdW": -0.89, "HSE06-D3(BJ)": -1.0, "spread": "0.28 eV (38%)"}, "vibrations": "calculated", "desorption": {"log10_prefactor_per_second_at_400_C": 16.2, "log10_rate_constant_per_second": {"r²SCAN+rVV10": [10.4, 11.7, 12.5], "rev-vdW-DF2": [10.6, 11.9, 12.6], "optB88-vdW": [8.9, 10.6, 11.6], "HSE06-D3(BJ)": [7.9, 9.8, 10.9], "spread": [2.7, 2.1, 1.7]}}}, "fastest_reaction_by_r²SCAN+rVV10_at_400_C": {"equation": "Si–H* + MoCl₅ → Si–MoCl₄* + HCl", "sort": "exchange of its Cl with the face's Si–H", "lengths_at_its_top_Å": {"Si–H, parting": 1.83, "H–Cl, forming": 1.58, "Mo–Si, forming": 2.86}, "reaction_energy_with_the_by_product_in_the_gas_eV": {"r²SCAN+rVV10": -0.27, "rev-vdW-DF2": -0.27, "optB88-vdW": -0.35, "HSE06-D3(BJ)": -0.71, "spread": "0.44 eV (163%)"}, "desorption_barrier_of_the_by_product_eV": {"r²SCAN+rVV10": 0.2, "rev-vdW-DF2": 0.15, "optB88-vdW": 0.19, "HSE06-D3(BJ)": 0.28, "spread": "0.13 eV (65%)"}, "vibrations": "calculated and estimated", "log10_prefactor_per_second_at_400_C": 12.4}, "other_reactions": [{"equation": "Si–H* + MoCl₅ → Si–Cl* + MoHCl₄", "r²SCAN+rVV10": {"reaction_energy_with_the_by_product_in_the_gas_eV": -0.17}}, {"equation": "MoCl₅ → MoCl₅*, with new covalent bonds", "doubts": ["Some of these results are doubtful; see the notes after them."], "r²SCAN+rVV10": {"reaction_energy_eV": -0.41}, "notes_on_the_results": {"doubts": ["At 400 °C its product mostly falls back.", "The total spin changes on its way, and that crossing wasn't calculated."]}}, {"equation": "MoCl₅ → MoCl₄* + Cl*, opening one of the face's Si–Si bonds", "r²SCAN+rVV10": {"reaction_energy_eV": -0.68}, "notes_on_the_results": {"doubts": ["At 400 °C its product mostly falls back.", "A path with a saddle 0.10 eV lower was passed over, for its poorer product or its other stages."]}}], "notes_on_the_results": {"doubts": ["D3's coefficients for Mo switch near these structures, by a step of about 0.09 eV for each such atom, so HSE06-D3(BJ)'s values are less sure."]}}, "SiO₂": {"cell": "1.45 nm², 101 atoms before the gas, 1×1 k-points and 540 eV", "whole_molecule": {"held_by": "1 bond between its Mo and the face's O and 1 hydrogen bond between its Cl and the face's H", "shortest_distances_Å": {"its Mo to the face's O": 2.28, "its Cl to the face's H": 2.11}, "bader_charge_of_the_bound_molecule_e": -0.04, "binding_energy_eV": {"r²SCAN+rVV10": -1.08, "rev-vdW-DF2": -0.9, "optB88-vdW": -1.18, "HSE06-D3(BJ)": -1.15, "spread": "0.28 eV (26%)"}, "vibrations": "calculated", "desorption": {"log10_prefactor_per_second_at_400_C": 17.6, "log10_rate_constant_per_second": {"r²SCAN+rVV10": [8.3, 10.4, 11.7], "rev-vdW-DF2": [10.0, 11.7, 12.8], "optB88-vdW": [7.4, 9.7, 11.1], "HSE06-D3(BJ)": [7.6, 9.9, 11.3], "spread": [2.6, 2.0, 1.7]}}}, "fastest_reaction_by_r²SCAN+rVV10_at_400_C": {"equation": "O–H* + MoCl₅ → O–MoCl₄* + HCl", "doubts": ["Some of these results are doubtful; see the notes after them."], "sort": "exchange of its Cl with the face's O–H", "lengths_at_its_top_Å": {"O–H, parting": 1.83, "H–Cl, forming": 1.31, "Mo–O, forming": 1.96}, "reaction_energy_with_the_by_product_in_the_gas_eV": {"r²SCAN+rVV10": -0.2, "rev-vdW-DF2": -0.15, "optB88-vdW": -0.4, "HSE06-D3(BJ)": -0.35, "spread": "0.25 eV (125%)"}, "the_same_with_the_product_settled_to_a_lower_form_which_the_rates_do_not_use_eV": {"r²SCAN+rVV10": -0.67, "rev-vdW-DF2": -0.5, "optB88-vdW": -0.65, "HSE06-D3(BJ)": -0.72, "spread": "0.22 eV (33%)"}, "desorption_barrier_of_the_by_product_eV": {"r²SCAN+rVV10": 0.34, "rev-vdW-DF2": 0.31, "optB88-vdW": 0.4, "HSE06-D3(BJ)": 0.37, "spread": "0.09 eV (26%)"}, "vibrations": "calculated", "log10_prefactor_per_second_at_400_C": 13.3, "notes_on_the_results": {"doubts": ["Another proposed path, which might be lower, came to nothing in DFT."]}}, "other_reactions": [{"equation": "MoCl₅ → MoCl₄* + Cl*", "no_result": "DFT followed it, but its top, its product or its rate was unsound, so its values are left out. As calculated it wasn't clearly faster than those that are given, though it might be."}]}}, "inhibitor_on_the_clean_surfaces": {"H-terminated Si": {"cell": "1.18 nm², 80 atoms before the gas, 2×2 k-points and 540 eV", "whole_molecule": {"held_by": "2 dihydrogen bonds between its H and the face's H", "shortest_distances_Å": {"its H to the face's H": 1.7}, "binding_energy_eV": {"r²SCAN+rVV10": -0.67, "rev-vdW-DF2": -0.65, "optB88-vdW": -0.83, "HSE06-D3(BJ)": -0.8, "ωB97M-V": -0.8, "spread": "0.18 eV (27%)"}, "vibrations": "calculated", "desorption": {"log10_rate_constant_per_second": {"r²SCAN+rVV10": ["at once", "at once", "at once"], "rev-vdW-DF2": ["at once", "at once", "at once"], "optB88-vdW": [11.5, 13.0, "at once"], "HSE06-D3(BJ)": [11.8, "at once", "at once"], "ωB97M-V": [11.8, "at once", "at once"]}}}, "fastest_reaction_by_r²SCAN+rVV10_at_400_C": {"equation": "Si–H* + BuPO₃H₂ → Si–O₂P(OH)Bu* + H₂", "sort": "coupling of its O–H with the face's Si–H, which frees H₂", "lengths_at_its_top_Å": {"Si–H, parting": 1.73, "O–H, parting": 1.16, "H–H, forming": 1.07, "O–Si, forming": 1.77}, "reaction_energy_with_the_by_product_in_the_gas_eV": {"r²SCAN+rVV10": -1.0, "rev-vdW-DF2": -0.99, "optB88-vdW": -1.19, "HSE06-D3(BJ)": -1.0, "ωB97M-V": -1.03, "spread": "0.20 eV (20%)"}, "the_same_with_the_product_settled_to_a_lower_form_which_the_rates_do_not_use_eV": {"r²SCAN+rVV10": -1.17, "rev-vdW-DF2": -1.15, "optB88-vdW": -1.36, "HSE06-D3(BJ)": -1.19, "ωB97M-V": -1.26, "spread": "0.21 eV (18%)"}, "desorption_barrier_of_the_by_product_eV": {"r²SCAN+rVV10": 0.06, "rev-vdW-DF2": 0.07, "optB88-vdW": 0.08, "HSE06-D3(BJ)": 0.08, "ωB97M-V": 0.07, "spread": "0.02 eV"}, "vibrations": "calculated", "log10_prefactor_per_second_at_400_C": 11.7}, "other_reactions": [{"equation": "BuPO₃H₂ → O₂P(OH)Bu* + H*, by O–H scission, opening one of the face's Si–Si bonds", "doubts": ["Some of these results are doubtful; see the notes after them."], "r²SCAN+rVV10": {"reaction_energy_eV": -1.12}, "notes_on_the_results": {"doubts": ["At 400 °C its product mostly falls back.", "Another proposed path, which might be lower, came to nothing in DFT."]}}]}, "SiO₂": {"cell": "1.45 nm², 101 atoms before the gas, 1×1 k-points and 540 eV", "whole_molecule": {"held_by": "2 hydrogen bonds between its O and the face's H and 2 hydrogen bonds between its H and the face's O", "shortest_distances_Å": {"its O to the face's H": 1.61, "its H to the face's O": 1.77}, "bader_charge_of_the_bound_molecule_e": 0.02, "binding_energy_eV": {"r²SCAN+rVV10": -1.62, "rev-vdW-DF2": -1.52, "optB88-vdW": -1.73, "HSE06-D3(BJ)": -1.7, "ωB97M-V": -1.57, "spread": "0.21 eV (13%)"}, "vibrations": "calculated", "desorption": {"log10_prefactor_per_second_at_400_C": 20.5, "log10_rate_constant_per_second": {"r²SCAN+rVV10": [5.8, 9.1, 11.2], "rev-vdW-DF2": [6.8, 9.9, 11.8], "optB88-vdW": [4.8, 8.3, 10.5], "HSE06-D3(BJ)": [5.0, 8.5, 10.7], "ωB97M-V": [6.3, 9.5, 11.5], "spread": [2.0, 1.6, 1.3]}}}, "fastest_reaction_by_r²SCAN+rVV10_at_400_C": {"equation": "OH* + BuPO₃H₂ → O₂P(OH)Bu* + H₂O", "sort": "condensation of its O–H with the face's O–H group", "lengths_at_its_top_Å": {"O–H, parting": 1.57, "Si–O, parting": 2.0, "H–O, forming": 1.0, "Si–O, forming": 1.71}, "reaction_energy_with_the_by_product_in_the_gas_eV": {"r²SCAN+rVV10": -0.85, "rev-vdW-DF2": -0.8, "optB88-vdW": -0.96, "HSE06-D3(BJ)": -0.97, "ωB97M-V": -0.88, "spread": "0.17 eV (20%)"}, "the_same_with_the_product_settled_to_a_lower_form_which_the_rates_do_not_use_eV": {"r²SCAN+rVV10": -1.06, "rev-vdW-DF2": -1.01, "optB88-vdW": -1.19, "HSE06-D3(BJ)": -1.18, "ωB97M-V": -1.04, "spread": "0.18 eV (17%)"}, "desorption_barrier_of_the_by_product_eV": {"r²SCAN+rVV10": 0.46, "rev-vdW-DF2": 0.36, "optB88-vdW": 0.41, "HSE06-D3(BJ)": 0.38, "ωB97M-V": 0.41, "spread": "0.10 eV (22%)"}, "vibrations": "calculated", "log10_prefactor_per_second_at_400_C": 12.1}, "other_reactions": [{"equation": "BuPO₃H₂ → O₂P(OH)Bu* + H*, by O–H scission, opening one of the face's Si–O bonds", "doubts": ["Some of these results are doubtful; see the notes after them."], "r²SCAN+rVV10": {"reaction_energy_eV": -1.45}, "notes_on_the_results": {"doubts": ["At 400 °C its product mostly falls back.", "Its top has no imaginary vibration among the atoms that were moved, so it's very flat, or needs more of the face to move.", "Its reaction energy is that of a lower form of the product, to which no way was calculated."]}}]}}, "inhibitor_layers": {"H-terminated Si": {"form": "a layer of PC₄H₁₀O₃ from BuPO₃H₂, held by O–Si bonds, in place of some of the face's H (BuPO₃H₂ + H* → PC₄H₁₀O₃* + H₂)", "molecules_in_the_cell": 6, "molecules_per_nm2": 5.1, "height_Å": 8.5, "bonds_to_the_face": {"O–Si": {"for_each_molecule": 1.0, "mean_Å": 1.68}}, "share_of_the_face_hidden_from_above": 1.0, "widest_opening_from_above_Å": 0.1, "widest_opening_with_one_missing_Å": 1.3, "energy_of_adding_the_first_eV": {"r²SCAN+rVV10": -1.17, "rev-vdW-DF2": -1.15, "optB88-vdW": -1.36, "HSE06-D3(BJ)": -1.19, "ωB97M-V": -1.27, "spread": "0.21 eV (18%)"}, "loss_by_H₂": {"equation": "C₄H₁₀O₃P* + H₂ → BuPO₃H₂ + H*", "doubts": ["An estimate of a top's vibrations is raised by 0.15 eV at 500 K, which is the median excess of the calculated ones in like losses.", "Some of these results are doubtful; see the notes after them."], "vibrations": "calculated and estimated", "notes_on_the_results": {"doubts": ["A constrained structure stands in for its transition state, so its rate is rough."]}}, "notes_on_the_results": {"doubts": ["By r²SCAN+rVV10 this form wouldn't be taken up in 100 s at 100 Pa and then stay for a second, between 100 and 300 °C, so the layer may not form."]}}, "SiO₂": {"form": "a layer of PC₄H₁₀O₃ from BuPO₃H₂, held by O–Si bonds, in place of some of the face's OH (BuPO₃H₂ + OH* → PC₄H₁₀O₃* + H₂O)", "molecules_in_the_cell": 5, "molecules_per_nm2": 3.4, "height_Å": 6.0, "bonds_to_the_face": {"O–Si": {"for_each_molecule": 1.0, "mean_Å": 1.62}}, "hydrogen_bonds": {"the face's O–H to its O": {"for_each_molecule": 0.2, "mean_Å": 1.59}, "its O–H to the face's O": {"for_each_molecule": 0.2, "mean_Å": 1.89}}, "share_of_the_face_hidden_from_above": 0.88, "widest_opening_from_above_Å": 2.2, "widest_opening_with_one_missing_Å": 2.9, "face's_protons_left_in_the_cell": {"O–H": 1}, "energy_of_adding_the_first_eV": {"r²SCAN+rVV10": -1.03, "rev-vdW-DF2": -1.0, "optB88-vdW": -1.17, "HSE06-D3(BJ)": -1.16, "ωB97M-V": -1.01, "spread": "0.17 eV (17%)"}, "loss_by_heat": {"equation": "C₄H₁₀O₃P* + H* → BuPO₃H₂", "doubts": ["Some of these results are doubtful; see the notes after them."], "note": "In r²SCAN+rVV10 its top is crossed far faster than this, and the rate is set by the escape of what leaves.", "reaction_energy_with_the_by_product_in_the_gas_eV": {"r²SCAN+rVV10": 3.76, "rev-vdW-DF2": 3.46, "optB88-vdW": 3.73, "HSE06-D3(BJ)": 3.72, "ωB97M-V": 3.72, "spread": "0.30 eV (8%)"}, "vibrations": "calculated", "notes_on_the_results": {"doubts": ["The layer is crowded, in that its weakest molecule gains 0.4 eV less than a lone one in r²SCAN+rVV10. Any one molecule's loss can relieve that, so a fast loss may only thin the layer.", "At the end of the path of C₄H₁₀O₃P* + H* → BuPO₃H₂, what should leave has given a proton away, and is still bonded to the face's Si. So that state isn't the equation's products, and no energy is given for those on the surface."]}}, "loss_by_H₂": {"equation": "C₄H₁₀O₃P* + H₂ → BuPO₃H₂ + H*", "doubts": ["Some of these results are doubtful; see the notes after them."], "vibrations": "calculated", "notes_on_the_results": {"doubts": ["The layer is crowded, in that its weakest molecule gains 0.4 eV less than a lone one in r²SCAN+rVV10. Any one molecule's loss can relieve that, so a fast loss may only thin the layer."]}}}}, "precursor_on_a_full_layer": {"H-terminated Si": {"note": "These take the layer as given, though r²SCAN+rVV10 doesn't show it to stay at 250 or 400 or 550 °C.", "cell": "1.18 nm², with 182 atoms in the slab and its layer, 2×2 k-points and a cutoff of 540 eV", "not_searched": ["The clean face's reaction MoCl₅ → MoCl₄* + Cl*, opening one of the face's Si–Si bonds wasn't searched here.", "The clean face's reaction MoCl₅ → MoCl₅*, with new covalent bonds wasn't searched here."], "whole_molecule": {"held_by": "no bond or hydrogen bond, going by distances", "shortest_distances_Å": {"its Cl to an inhibitor's H": 2.74}, "height_of_its_Mo_above_the_undisturbed_layer's_highest_heavy_atom_Å": 2.2, "binding_energy_eV": {"r²SCAN+rVV10": -0.64, "rev-vdW-DF2": -0.58, "optB88-vdW": -0.82, "HSE06-D3(BJ)": -0.58, "spread": "0.24 eV (38%)"}, "vibrations": "estimated", "desorption": {"log10_prefactor_per_second_at_400_C": 16.5, "log10_rate_constant_per_second": {"r²SCAN+rVV10": [10.7, 12.1, 12.9], "rev-vdW-DF2": [11.3, 12.5, 13.2], "optB88-vdW": [9.0, 10.7, 11.7], "HSE06-D3(BJ)": [11.3, 12.5, 13.2], "spread": [2.3, 1.8, 1.5]}}}}, "SiO₂": {"cell": "1.45 nm², with 181 atoms in the slab and its layer, 1×1 k-points and a cutoff of 540 eV", "doubts": ["Some of these results are doubtful; see the notes after them."], "not_searched": ["The clean face's reaction MoCl₅ → MoCl₄* + Cl* wasn't searched here."], "whole_molecule": {"held_by": "no bond or hydrogen bond, going by distances", "shortest_distances_Å": {"its Mo to an inhibitor's O": 3.42}, "height_of_its_Mo_above_the_undisturbed_layer's_highest_heavy_atom_Å": -1.8, "bader_charge_of_the_bound_molecule_e": 0.01, "binding_energy_eV": {"r²SCAN+rVV10": -0.8, "rev-vdW-DF2": -0.63, "optB88-vdW": -0.97, "HSE06-D3(BJ)": -0.9, "spread": "0.34 eV (42%)"}, "vibrations": "estimated", "desorption": {"log10_prefactor_per_second_at_400_C": 16.5, "log10_rate_constant_per_second": {"r²SCAN+rVV10": [11.3, 12.5, 13.2], "rev-vdW-DF2": [12.9, "at once", "at once"], "optB88-vdW": [9.7, 11.2, 12.2], "HSE06-D3(BJ)": [10.3, 11.7, 12.6], "spread": [3.2, null, null]}}}, "fastest_reaction_by_r²SCAN+rVV10_at_400_C": {"equation": "[C₄H₉O₃P]H* + MoCl₅ → [C₄H₉O₃P]MoCl₄* + HCl, where the inhibitor's group is in square brackets", "doubts": ["Some of these results are doubtful; see the notes after them."], "sort": "an attack at the inhibitor's own O–H", "lengths_at_its_top_Å": {"O–H, parting": 1.31, "H–Cl, forming": 1.49, "Mo–O, forming": 2.1}, "reaction_energy_with_the_by_product_in_the_gas_eV": {"r²SCAN+rVV10": 0.03, "rev-vdW-DF2": 0.1, "optB88-vdW": -0.19, "HSE06-D3(BJ)": -0.1, "spread": "0.29 eV"}, "desorption_barrier_of_the_by_product_eV": {"r²SCAN+rVV10": 0.67, "rev-vdW-DF2": 0.6, "optB88-vdW": 0.7, "HSE06-D3(BJ)": 0.67, "spread": "0.10 eV (15%)"}, "vibrations": "calculated and estimated", "log10_prefactor_per_second_at_400_C": 12.2, "notes_on_the_results": {"doubts": ["Its saddle wasn't followed down to the reactants and the products.", "Its product's acid group has another O that could also bond to the Mo. That chelate wasn't searched for, and may be lower."]}}, "notes_on_the_results": {"doubts": ["D3's coefficients for Mo switch near these structures, by a step of about 0.10 eV for each such atom, so HSE06-D3(BJ)'s values are less sure."]}}}, "precursor_on_a_layer_with_one_molecule_missing": {"H-terminated Si": {"note": "These take the layer as given, though r²SCAN+rVV10 doesn't show it to stay at 250 or 400 or 550 °C.", "cell": "1.18 nm², with 165 atoms in the slab and its layer, 2×2 k-points and a cutoff of 540 eV", "doubts": ["Some of these results are doubtful; see the notes after them."], "not_searched": ["The clean face's reaction MoCl₅ → MoCl₄* + Cl*, opening one of the face's Si–Si bonds wasn't searched here.", "The clean face's reaction MoCl₅ → MoCl₅*, with new covalent bonds wasn't searched here."], "whole_molecule": {"held_by": "no bond or hydrogen bond, going by distances", "shortest_distances_Å": {"its Cl to an inhibitor's H": 2.59}, "height_of_its_Mo_above_the_undisturbed_layer's_highest_heavy_atom_Å": 1.0, "binding_energy_eV": {"r²SCAN+rVV10": -0.68, "rev-vdW-DF2": -0.64, "optB88-vdW": -0.88, "HSE06-D3(BJ)": -0.66, "spread": "0.24 eV (35%)"}, "vibrations": "estimated", "desorption": {"log10_prefactor_per_second_at_400_C": 16.5, "log10_rate_constant_per_second": {"r²SCAN+rVV10": [11.4, 12.5, "at once"], "rev-vdW-DF2": [11.8, 12.9, "at once"], "optB88-vdW": [9.4, 11.0, 12.0], "HSE06-D3(BJ)": [11.5, 12.7, "at once"], "spread": [2.4, 1.9, null]}}}, "other_reactions": [{"equation": "Si–H* + MoCl₅ → Si–MoCl₄* + HCl", "doubts": ["Its way in between the inhibitors wasn't followed all the way from the gas, and may have a higher point.", "Some of these results are doubtful; see the notes after them."], "r²SCAN+rVV10": {"reaction_energy_with_the_by_product_in_the_gas_eV": 0.86}, "notes_on_the_results": {"doubts": ["Its saddle wasn't followed down to the reactants and the products."]}}], "notes_on_the_results": {"doubts": ["D3's coefficients for Mo switch near these structures, by a step of about 0.13 eV for each such atom, so HSE06-D3(BJ)'s values are less sure."]}}, "SiO₂": {"cell": "1.45 nm², with 165 atoms in the slab and its layer, 1×1 k-points and a cutoff of 540 eV", "not_searched": ["The clean face's reaction MoCl₅ → MoCl₄* + Cl* wasn't searched here."], "whole_molecule": {"held_by": "bonding of its Mo to an inhibitor's O and hydrogen bonding of its Cl to the face's H", "shortest_distances_Å": {"its Cl to the face's H": 2.18, "its Mo to an inhibitor's O": 2.05}, "height_of_its_Mo_above_the_undisturbed_layer's_highest_heavy_atom_Å": -3.0, "bader_charge_of_the_bound_molecule_e": -0.15, "binding_energy_eV": {"r²SCAN+rVV10": -1.66, "rev-vdW-DF2": -1.53, "optB88-vdW": -1.87, "HSE06-D3(BJ)": -1.83, "spread": "0.34 eV (20%)"}, "vibrations": "estimated", "desorption": {"log10_prefactor_per_second_at_400_C": 17.6, "log10_rate_constant_per_second": {"r²SCAN+rVV10": [2.2, 5.6, 7.8], "rev-vdW-DF2": [3.4, 6.6, 8.6], "optB88-vdW": [0.1, 4.0, 6.5], "HSE06-D3(BJ)": [0.5, 4.3, 6.7], "spread": [3.3, 2.6, 2.1]}}}, "fastest_reaction_by_r²SCAN+rVV10_at_400_C": {"equation": "[C₄H₉O₃P]H* + MoCl₅ → [C₄H₉O₃P]MoCl₄* + HCl, where the inhibitor's group is in square brackets", "doubts": ["Some of these results are doubtful; see the notes after them."], "sort": "an attack at the inhibitor's own O–H, with the precursor bonding to that group's free O", "reaction_energy_with_the_by_product_in_the_gas_eV": {"r²SCAN+rVV10": 0.0, "rev-vdW-DF2": 0.0, "optB88-vdW": -0.33, "HSE06-D3(BJ)": -0.2, "spread": "0.33 eV"}, "vibrations": "estimated", "notes_on_the_results": {"doubts": ["Its energy rises all the way to its products, with no transition state.", "Its product's acid group has another O that could also bond to the Mo. That chelate wasn't searched for, and may be lower.", "In the learned potential its products didn't keep the equation's bonds while they lay together on the surface, so only their energy apart is given."]}}}}, "comparison": {"about": "These are calculated steps on ideal slabs, and no forecast of whether or where a film grows, even where the methods agree. A rule that we built on such steps called 22 of 50 published cases of selective deposition rightly (44%), where always saying “no selectivity” gets 25. What follows comes from the same states as the rates above. The precursor's uptake is how often an empty site gains it for at least a second. Where the bound molecule stays that long, every collision is assumed to count, less any that a calculated saddle before that state turns back. Otherwise it's the collisions times the chance of its likeliest reaction that leaves its central atom there. It has a range where a product can fall back or carry that atom off, or where the whole molecule, if it ignored its neighbours, would fill most sites but leaves within a second, as the further step that uses that state up takes a second or no time. Where r²SCAN+rVV10 has a by-product leave within that second, its calculated exit is the further step, and gives no range. By our own criterion the inhibitor stays where a lone molecule takes the layer's form within 100 s at 100 Pa, and then can't return to the gas within a second. A form that loses an H to a metal, or an acidic one to a bare metallic nitride's N or a metal's adsorbed O (whose hop to the metal is assumed), stays instead unless it's over 0.2 eV uphill in free energy, with that H adsorbed or gone as H₂ at 0.1 Pa, and always where we lack the H's energy. The layer is then taken to be complete, unless heat removes one of its molecules, or takes one over the top of a scission on a metal (other than a β hydrogen's), within a second, which may only thin it, and the precursor then has no rate. Nor has it where a form that wouldn't last crosses such a top, or loses one of two fragments other than H, sooner than it returns to the gas. Otherwise, where no form stays the surface is taken to be clean, though a few molecules may still break there, and where only another form does, whose layer wasn't calculated, the precursor has no rate. A layer is full by our own cut-off on what a further molecule gains, and a missing molecule's site is as it was before the inhibitor came. Further bonds, cross-links and reactions of a molecule's leftover ligands are left out, and only a few sorts of loss were searched. A form that has given off a by-product is assumed not to return, though on a hydroxylated oxide it might, by taking a neighbouring OH's proton.", "the_inhibitor's_fate": {"H-terminated Si": {"note": "These leave out its decomposition, which has no calculated rate.", "r²SCAN+rVV10": ["reacts too slowly to stay", "reacts too slowly to stay", "reacts too slowly to stay"], "rev-vdW-DF2": ["reacts too slowly to stay", "reacts too slowly to stay", "reacts too slowly to stay"], "optB88-vdW": ["stays", "stays", "stays"], "HSE06-D3(BJ)": ["reacts too slowly to stay", "reacts too slowly to stay", "reacts too slowly to stay"], "ωB97M-V": ["reacts too slowly to stay", "reacts too slowly to stay", "reacts too slowly to stay"]}, "SiO₂": {"r²SCAN+rVV10": ["stays", "stays", "stays"], "rev-vdW-DF2": ["stays", "stays", "stays"], "optB88-vdW": ["stays", "stays", "stays"], "HSE06-D3(BJ)": ["stays", "stays", "stays"], "ωB97M-V": ["stays", "stays", "stays"]}}, "log10_of_the_precursor's_uptake_on_H-terminated Si_over_that_on_SiO₂": {"without the inhibitor": {"r²SCAN+rVV10": [-3.8, -2.9, -2.3], "rev-vdW-DF2": [-2.9, -2.1, -1.6], "optB88-vdW": [-4.1, -3.7, -3.0], "HSE06-D3(BJ)": [-1.2, -1.0, -0.7], "spread": [2.9, 2.7, 2.3]}}, "at_400_C": {"the inhibitor": "By r²SCAN+rVV10, on H-terminated Si the inhibitor reacts too slowly to stay, and on SiO₂ it stays. On H-terminated Si the inhibitor would react in about 10^2.6 s, so a longer dose or a slightly lower barrier would leave some of it. By optB88-vdW, on H-terminated Si it stays.", "without the inhibitor": "By r²SCAN+rVV10, on H-terminated Si the precursor is taken up by reacting (Si–H* + MoCl₅ → Si–MoCl₄* + HCl), at about 10^-1 s⁻¹. On H-terminated Si every H is taken to stay, but some may leave as H₂ at this temperature, and the uptake at the freed atoms, which is left out, could be far faster and so overturn any lead of the other face's. On H-terminated Si the precursor also reacts and leaves again (Si–H* + MoCl₅ → Si–Cl* + MoHCl₄), at about 10^-1 s⁻¹, which doesn't deposit its central atom but changes the face. On SiO₂ the precursor is taken up by reacting (O–H* + MoCl₅ → O–MoCl₄* + HCl), at about 10^2 s⁻¹. On SiO₂ that reaction may have an easier way than the one that is given, so the rate may be too low. Its calculated uptake is at least tenfold faster on SiO₂ by all 4 methods. It's over 1 s⁻¹ on both by optB88-vdW and HSE06-D3(BJ)."}}, "run_times": {"about": "Measured hours of all the calculations that this pair draws on, most of which other records share. A card is a GPU.", "programs": ["dft", "dft", "PET-MAD-S 1.6.0", "dft-python", "simple-dftd3 1.7"], "r²SCAN+rVV10": {"core_hours": 1126.75}, "rev-vdW-DF2": {"core_hours": 68.34}, "optB88-vdW": {"core_hours": 63.93}, "HSE06-D3(BJ)": {"core_hours": 247.46, "card_hours": 0.42}, "ωB97M-V": {"core_hours": 226.52, "card_hours": 0.35}, "searches, and other runs": {"core_hours": 835.91, "card_hours": 0.35}}}